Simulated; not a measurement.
{"material": "amorphous Ge₂₇As₂₅Te₂₉Se₁₉", "family": "infrared chalcogenide glasses", "design": {"base": "Ge", "second": "Te", "second_percent": 29, "third": "Se", "third_percent": 19, "fourth": "As", "fourth_percent": 25}, "nominal_atomic_percent": {"As": 25.0, "Ge": 27.0, "Se": 19.0, "Te": 29.0}, "method": "One cell of this glass, which learned potentials quenched from the melt and DFT then relaxed. One cell's values scatter about the glass's. The melts were cooled under a load, which was chosen to bring six trial glasses near their measured densities. So fast a quench leaves more disorder than a real glass has, and the composition may really crystallise or unmix. VASP then calculated the cells in r²SCAN+rVV10 at one k-point, without spin. A cell counts as relaxed if no force is over 0.15 eV/Å. A learned potential proposes how the ions follow a strain or a field, and directions in which it slides are pinned. That can leave one cell's modulus a fifth too high. The moduli are Voigt's averages, an upper bound. Neighbours are counted within 0.4 Å of the sum of their covalent radii but not across four-membered rings, and their means are over the atoms. The mean bond length averages each kind of bond's median. The formation energy is from the elements' crystals and molecules, whose runs had their own cutoff and k-meshes, with no correction. The electrons' responses are plain r²SCAN's. The spectrum is of independent electrons on a finer mesh, with the empty bands raised by HSE06's shift. Tauc's line is fitted where α is 100,000 to 400,000 per cm. The index is at 1550 nm, from that spectrum alone. The index leaves out the defects' absorption, below the Tauc gap or under 0.25 eV in r²SCAN. A nearly gapless cell's index can be a fifth from the others'.", "check_against_measurements": {"summary": "Against measurements on chalcogenide films and glasses, this method's mean error, and its root-mean-square error in a change, were: density 3% low and 4% (32 cases, and 1 with no value); Young's modulus 14% low and 20% (32 cases); index 7% high and 11% (18 cases); dielectric constant κ 4% high and 24% (8 cases, and 2 with no value); Tauc gap 22% low and 29% (27 cases). Over amorphous materials of all sorts, they were 1% high and 2% for 50 bond lengths, and 1% high and 13% for 53 coordination numbers. Between like materials the Tauc gap did no better than predicting no change. There were too few cases to judge dielectric constant κ. No formation energy or thermal conductivity was compared.", "properties": {"density": {"bar": "met", "least_change_taken_as_resolved": "10%"}, "Young's modulus": {"bar": "missed, with an error in a change of 20%, against a bar of 13% and 44% for predicting no change", "least_change_taken_as_resolved": "22%"}, "refractive index": {"bar": "missed, with an error in a change of 11%, against a bar of 3.5% and 22% for predicting no change", "least_change_taken_as_resolved": "13%"}, "mean bond length": {"bar": "missed, with an error in a change of 2.7% among films, against a bar of 2% and 22% for predicting no change", "least_change_taken_as_resolved": "4%"}, "mean coordination number": {"bar": "missed, with an error in a change of 13% (15% among films), against a bar of 10% and 69% for predicting no change", "least_change_taken_as_resolved": "17%"}}, "failed": {"Tauc gap, between like materials": "an error in a change of 29%, against a bar of 9% and 24% for predicting no change"}}, "doubts": ["Its gap in r²SCAN is under 0.25 eV on the spectrum's finer mesh, and defect levels often inflate such a cell's ε∞, which here is 11.9."], "atoms_in_the_cell": {"As": 26, "Ge": 28, "Se": 20, "Te": 30}, "density_g_per_cm3": 4.976, "youngs_modulus_gpa": 25.876, "mean_coordination": 2.808, "mean_bond_length_angstrom": 2.532, "formation_energy_ev_per_atom": -0.001, "static_dielectric_constant": 15.849, "refractive_index": 3.71, "tauc_gap_ev": 0.845, "bulk_modulus_gpa": 18.77, "shear_modulus_gpa": 10.186, "electronic_dielectric_constant": 11.874, "hse06_gap_between_levels_at_gamma_ev": 0.608, "failures": [], "structure_from_the_learned_potential": {"cubic_cell_side_angstrom": 14.546, "positions_angstrom": {"As": [[0.224, 8.295, 7.35], [2.595, 11.052, 8.553], [12.06, 0.418, 10.539], [6.535, 1.172, 12.098], [12.428, 14.143, 12.859], [10.966, 3.421, 3.179], [12.595, 8.918, 6.31], [14.416, 5.44, 4.746], [12.495, 11.62, 8.702], [1.181, 4.037, 1.223], [10.873, 9.998, 7.794], [3.34, 0.462, 7.858], [8.596, 13.27, 9.432], [9.895, 1.483, 11.082], [11.712, 6.621, 6.859], [0.608, 13.718, 1.922], [11.652, 8.996, 14.526], [5.31, 7.888, 13.831], [6.75, 9.649, 2.323], [10.675, 8.893, 2.24], [8.413, 14.127, 11.802], [14.041, 5.93, 7.182], [12.23, 13.204, 6.806], [12.625, 10.46, 4.198], [1.155, 0.049, 6.792], [4.84, 8.487, 3.53]], "Ge": [[8.292, 1.49, 5.002], [3.571, 8.142, 10.717], [11.465, 5.576, 2.078], [0.172, 13.2, 12.673], [0.365, 2.226, 7.721], [9.687, 9.781, 11.435], [3.656, 4.058, 13.126], [5.617, 11.22, 0.693], [6.3, 7.787, 5.444], [8.257, 9.052, 13.448], [3.526, 9.103, 7.345], [10.94, 4.807, 12.792], [10.94, 12.871, 10.049], [8.809, 4.382, 10.389], [2.433, 0.448, 10.157], [11.157, 1.224, 1.813], [13.445, 10.569, 0.475], [5.804, 13.041, 3.722], [4.677, 6.302, 2.374], [10.639, 2.428, 13.235], [2.005, 11.673, 2.245], [6.591, 3.059, 10.452], [1.551, 1.541, 4.846], [3.34, 3.019, 1.946], [8.715, 5.465, 6.466], [12.909, 3.438, 4.804], [11.044, 6.823, 9.269], [3.303, 6.492, 13.638]], "Se": [[10.872, 11.726, 12.157], [6.179, 0.318, 5.261], [3.201, 7.122, 8.638], [0.131, 10.816, 13.008], [5.695, 7.357, 11.537], [5.801, 9.525, 6.992], [1.772, 7.349, 12.067], [1.317, 3.675, 13.418], [11.703, 8.661, 10.634], [4.665, 2.438, 0.041], [3.153, 0.965, 3.168], [0.936, 13.109, 10.407], [7.398, 11.231, 3.974], [14.028, 1.691, 3.631], [3.763, 10.495, 10.584], [12.721, 6.899, 3.592], [4.512, 4.294, 3.632], [6.35, 2.152, 8.227], [9.195, 1.806, 0.435], [8.778, 5.698, 12.513]], "Te": [[12.223, 4.804, 10.502], [12.688, 12.832, 1.485], [12.794, 5.75, 14.395], [1.824, 14.411, 14.246], [4.523, 12.678, 7.726], [3.415, 12.05, 4.462], [13.127, 1.923, 13.792], [8.852, 8.016, 5.306], [4.079, 3.774, 10.575], [8.129, 10.684, 9.492], [6.282, 5.719, 0.414], [9.672, 10.739, 0.592], [8.434, 6.713, 9.02], [1.994, 8.361, 5.369], [10.257, 11.718, 5.874], [6.599, 11.11, 12.849], [5.902, 13.738, 1.258], [0.722, 2.473, 10.274], [8.854, 2.037, 7.558], [1.988, 3.718, 6.249], [0.281, 9.638, 2.576], [12.364, 2.719, 7.241], [8.392, 3.865, 3.75], [2.12, 6.564, 1.456], [3.152, 10.595, 0.166], [14.229, 12.064, 5.46], [5.95, 5.445, 6.473], [10.011, 14.493, 3.917], [9.234, 6.791, 1.608], [4.42, 14.197, 11.696]]}}, "structure_relaxed_by_dft": {"cubic_cell_side_angstrom": 14.633, "positions_angstrom": {"As": [[0.035, 8.494, 7.246], [2.556, 11.079, 8.61], [12.117, 0.291, 10.486], [6.559, 1.122, 12.159], [12.533, 14.158, 12.836], [10.975, 3.418, 3.167], [12.576, 8.898, 5.969], [14.324, 5.587, 4.812], [12.637, 11.532, 8.696], [1.211, 4.154, 1.24], [11.047, 9.936, 7.627], [3.333, 0.508, 7.839], [8.637, 13.239, 9.435], [9.969, 1.376, 11.088], [11.702, 6.674, 7.198], [0.649, 13.897, 1.903], [11.715, 9.119, 0.073], [5.521, 7.971, 13.953], [6.788, 9.682, 2.365], [10.751, 9.017, 2.343], [8.449, 14.15, 11.824], [14.062, 6.075, 7.269], [12.361, 13.269, 6.923], [12.713, 10.801, 4.152], [1.136, 0.163, 6.784], [4.903, 8.508, 3.561]], "Ge": [[8.395, 1.37, 5.051], [3.64, 8.213, 10.783], [11.509, 5.604, 2.095], [0.217, 13.253, 12.694], [0.353, 2.339, 7.738], [9.684, 9.793, 11.499], [3.709, 4.116, 13.232], [5.66, 11.291, 0.722], [6.361, 7.821, 5.485], [8.262, 9.112, 13.528], [3.507, 9.143, 7.389], [10.925, 4.695, 12.929], [11.001, 12.786, 10.03], [8.874, 4.305, 10.449], [2.459, 0.514, 10.171], [11.348, 1.241, 1.833], [13.531, 10.753, 0.448], [5.818, 13.062, 3.808], [4.79, 6.32, 2.406], [10.687, 2.286, 13.282], [1.979, 11.785, 2.297], [6.641, 3.041, 10.534], [1.53, 1.681, 4.835], [3.365, 3.082, 1.967], [8.874, 5.589, 6.587], [12.91, 3.524, 4.827], [11.121, 6.766, 9.525], [3.472, 6.579, 13.72]], "Se": [[10.886, 11.738, 12.193], [6.285, 0.175, 5.395], [3.191, 7.182, 8.719], [0.148, 10.862, 13.054], [5.781, 7.415, 11.616], [5.787, 9.567, 7.031], [1.881, 7.465, 12.2], [1.341, 3.849, 13.525], [11.711, 8.658, 10.841], [4.635, 2.429, 0.051], [3.174, 1.036, 3.216], [1.011, 13.215, 10.426], [7.418, 11.25, 4.032], [14.129, 1.879, 3.563], [3.825, 10.571, 10.61], [12.438, 6.956, 3.848], [4.573, 4.315, 3.664], [6.42, 2.213, 8.246], [9.354, 1.473, 0.422], [8.782, 5.621, 12.623]], "Te": [[12.272, 4.716, 10.689], [12.837, 13.09, 1.35], [12.811, 5.601, 14.478], [1.885, 14.476, 14.263], [4.447, 12.775, 7.786], [3.397, 12.184, 4.54], [13.226, 1.873, 13.724], [8.919, 8.073, 5.365], [4.12, 3.82, 10.675], [8.065, 10.686, 9.603], [6.363, 5.698, 0.425], [9.723, 10.778, 0.608], [8.487, 6.704, 9.159], [1.954, 8.486, 5.401], [10.343, 11.901, 5.937], [6.583, 11.154, 12.914], [6.019, 13.785, 1.357], [0.686, 2.496, 10.305], [8.924, 1.844, 7.609], [1.938, 3.872, 6.217], [0.183, 9.808, 2.64], [12.437, 2.7, 7.251], [8.464, 3.784, 3.856], [2.241, 6.638, 1.452], [3.182, 10.706, 0.239], [14.364, 12.45, 5.341], [6.028, 5.502, 6.504], [10.238, 14.584, 3.947], [9.311, 6.909, 1.586], [4.42, 14.281, 11.714]]}}, "run_times": ["melt and quench on a learned NEP in LAMMPS, and an anneal on PET-MAD-S 1.6, 6 runs (96 to 104 atoms): 1,027 to 1,681 s each on 4 vCPUs (AMD EPYC).", "r²SCAN+rVV10 relaxation in VASP, 6 runs (96 to 104 atoms): 466 to 2,291 s each on 16 vCPUs (AMD EPYC).", "r²SCAN response to a field in VASP, 4 runs (96 to 104 atoms): 2,723 to 4,114 s each on 16 vCPUs (AMD EPYC).", "r²SCAN+rVV10 force constants in VASP, 4 runs (96 to 104 atoms): 409 to 952 s each on 16 vCPUs (AMD EPYC, Intel Xeon).", "r²SCAN+rVV10 elastic constants in VASP, 6 runs (96 to 104 atoms): 875 to 1,734 s each on 16 vCPUs (AMD EPYC, Intel Xeon).", "HSE06 levels in VASP, 4 runs (96 to 104 atoms): 191 to 206 s each on 16 vCPUs (AMD EPYC, Intel Xeon).", "r²SCAN optical spectrum in VASP, 4 runs (96 to 104 atoms): 421 to 758 s each on 16 vCPUs (AMD EPYC)."]}